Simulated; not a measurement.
{"formula": "CoMnCr2O6", "space_group": "R3", "property": "electric field gradients and quadrupole couplings", "method": {"name": "r²SCAN+U (U = 2.3 eV on Co, 1.7 eV on Mn and 1 eV on Cr)", "program": "dft", "known_error": "In our tests on 74 crystals, none a known magnet or with a U, 83 quadrupole couplings lay typically 10% from the measured ones, but small ones can be far off, and in four salts with nearly degenerate d orbitals Fe's Mössbauer splittings were mostly 1.6 to 3 times too large."}, "notes": ["The gradients are for atoms at rest. Vzz is the tensor's principal value of largest size. A coupling is the size of eQVzz/h, for the isotope's tabulated quadrupole moment Q (Stone, IAEA, INDC(NDS)-0833, 2021). A site's number counts its element's sites in the structure's order.", "The gradients are those of the magnetic state, whose order, uneven filling of the orbitals or slight distortion can give a site a gradient or an asymmetry that the structure's symmetry forbids. Where it makes a site's atoms differ, the largest is given. An NQR line leaves out the hyperfine field of that order, which would split it.", "The remaining notes are on the crystal's structure and ground state.", "In our tests on oxides, the gap in r²SCAN with a U missed measured ones by 0.5 eV on average, and was about as often too wide as too narrow.", "r²SCAN+U can choose the wrong magnetic order, or give one to a crystal that really has none."], "caution": "The crystal's structure or ground state is in some doubt; see the notes after the results.", "values": {"sites": {"Co": {"Vzz_1e21_V_per_m2": 10.6, "asymmetry": 0.0, "Vzz_axis": "along c", "isotope": "59Co", "quadrupole_coupling_size_MHz": 108, "highest_NQR_line_MHz": 23.1}, "Mn": {"Vzz_1e21_V_per_m2": 0.66, "asymmetry": 0.0, "isotope": "55Mn", "quadrupole_coupling_size_MHz": 5.24, "highest_NQR_line_MHz": 1.57}, "Cr1": {"Vzz_1e21_V_per_m2": -0.117, "asymmetry": 0.0, "isotope": "53Cr", "quadrupole_coupling_size_MHz": 0.424, "highest_NQR_line_MHz": 0.212}, "Cr2": {"Vzz_1e21_V_per_m2": 0.9, "asymmetry": 0.0, "isotope": "53Cr", "quadrupole_coupling_size_MHz": 3.28, "highest_NQR_line_MHz": 1.64}, "O1": {"Vzz_1e21_V_per_m2": -5.13, "asymmetry": 0.51, "isotope": "17O", "quadrupole_coupling_size_MHz": 3.18, "highest_NQR_line_MHz": 0.911}, "O2": {"Vzz_1e21_V_per_m2": -5.94, "asymmetry": 0.69, "isotope": "17O", "quadrupole_coupling_size_MHz": 3.68, "highest_NQR_line_MHz": 1.02}}}, "structure": {"cell": {"a": 4.991, "c": 13.526}, "sites": [["Co", "3a", 0, 0, 0], ["Mn", "3a", 0, 0, 0.486], ["Cr", "3a", 0, 0, 0.2886], ["Cr", "3a", 0, 0, 0.7948], ["O", "9b", 0.0157, 0.3003, 0.3919], ["O", "9b", 0.021, 0.6742, 0.5528]], "relaxed_in": "r²SCAN+U (U = 2.3 eV on Co, 1.7 eV on Mn and 1 eV on Cr)", "starting_structure": "a calculated one from the Alexandria database"}, "ground_state": {"method": "r²SCAN+U", "program": "dft", "energy_above_hull_meV_per_atom": 27, "magnetic_order": "ferrimagnetic"}, "notes_on_the_results": {"notes": ["By Löwdin's projections, Co's d orbitals hold 7.24 electrons, and dxy + dx²−y² − (dxz + dyz)/2 − dz² is +0.31, with z along the axis of Vzz. These counts move charge from anions to cations, so they compare only between sites with like neighbours, and to about 0.03 electron. A positive imbalance makes Vzz more positive, but uneven p orbitals, which aren't counted, often outweigh it.", "The remaining notes are on the crystal's structure and ground state.", "The electrons with a U may settle in several states, and this is the lowest that a search found in this cell."]}, "run_times": {"this_property": ["r²SCAN+U single point with electric field gradients (10 atoms, 432 k-points, spin-polarised): 78 s on 4 vCPUs (AMD EPYC).", "r²SCAN+U single point (10 atoms, 432 k-points, spin-polarised): 86 s on 4 vCPUs (AMD EPYC).", "Together these used 11 vCPU-minutes."]}}